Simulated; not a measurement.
{"formula": "Ge2IBr3", "space_group": "C2/m", "property": "one free layer's structure and bands, and the energy to peel it off the crystal", "method": {"name": "r²SCAN+rVV10, with HSE06 for the gap that is marked so", "program": "dft", "known_error": "In our tests its exfoliation energies lay within the wide scatter of measurements for three crystals and 35% under the one measurement for a fourth, the gaps of 11 monolayers were on average a fifth narrower than tunnelling spectra give on a substrate (which itself narrows them), and the ionisation energies of three dichalcogenides were within 0.15 eV of the usual values on a substrate, so that with the narrow gaps their affinities came out 0.4 to 0.6 eV too large, while wide-gap BN's ionisation energy was 1.5 eV too small. Those tests were all without HSE06."}, "notes": ["Here k is in the reciprocal vectors of the layer's cell.", "The layer's other figures leave out spin–orbit coupling.", "The shortest contact between the crystal's layers is I–Br.", "The layer was relaxed with about 14 Å of vacuum between its images, keeping its symmetry, and wasn't tested for distortions or unstable vibrations. Its cell is converged to about 0.3% by its stress, with any steps made between relaxations in fixed cells.", "The space group and the ground state are the bulk crystal's, as are the sizes of the errors in the later notes, though their warnings about the method hold for the layer too.", "The remaining notes are on the crystal's structure and ground state.", "The gap of a halide in r²SCAN+rVV10 is typically 25 to 35% too narrow, by our tests."], "caution": "Some of these results are doubtful; see the notes after them.", "values": {"exfoliation_energy_meV_per_Å2": 11.4, "exfoliation_energy_meV_per_atom": 55, "exfoliation_energy_from_a_better_stacking_meV_per_Å2": 11.8, "layer_band_gap_eV": 2.49, "layer_gap_is_direct": false, "layer_least_direct_gap_eV": 2.66, "layer_valence_top_at": "a point near k = (0.13, 0.5)", "layer_conduction_bottom_at": "Γ", "layer_band_gap_hse06_eV": 2.94, "layer_band_gap_with_spin_orbit_eV": 2.4, "layer_ionisation_energy_eV": 6.39, "layer_electron_affinity_eV": 3.9, "layer_magnetic_order": "none", "layer_thickness_between_outermost_nuclei_Å": 3.99, "layer_strain_when_freed_percent": {"least": -1.0, "greatest": 0.0}, "layer_spacing_in_the_crystal_Å": 6.53, "shortest_contact_between_layers_Å": 3.97}, "structure": {"free_layer": {"layer_group_in_its_standard_setting": "p2_1/m11", "cell": {"a": 4.056, "b": 14.126, "gamma": 90.0}, "columns": ["element", "x", "y", "height_Å"], "atoms": [["Ge", 0.75, 0.3802, -0.263], ["Ge", 0.75, 0.8791, -0.078], ["Ge", 0.25, 0.1209, 0.078], ["Ge", 0.25, 0.6198, 0.263], ["I", 0.25, 0.2989, -1.997], ["I", 0.75, 0.7011, 1.997], ["Br", 0.75, 0.0306, -1.604], ["Br", 0.75, 0.5404, -1.553], ["Br", 0.25, 0.7991, -1.53], ["Br", 0.75, 0.2009, 1.53], ["Br", 0.25, 0.4596, 1.553], ["Br", 0.25, 0.9694, 1.604]], "relaxed_in": "r²SCAN+rVV10"}, "bulk_crystal": {"cell": {"a": 17.557, "b": 4.058, "c": 14.27, "beta": 131.95}, "sites": [["Ge", "4i", 0.2458, 0, 0.3764], ["Ge", "4i", 0.2344, 0, 0.8669], ["I", "4i", 0.3832, 0, 0.8142], ["Br", "4i", 0.1308, 0, 0.9425], ["Br", "4i", 0.1282, 0, 0.4271], ["Br", "4i", 0.3809, 0, 0.3044]], "relaxed_in": "r²SCAN+rVV10", "starting_structure": "a calculated one from the Alexandria database"}}, "ground_state": {"method": "r²SCAN+rVV10", "program": "dft", "energy_above_hull_meV_per_atom": 17, "magnetic_order": "none"}, "notes_on_the_results": {"notes": ["By an estimate from runs of rigid layers, the crystal would gain 0.5 meV/Å² by sliding its layers to another stacking.", "Where the edges lie is less sure than the gap, since other valleys may come close.", "In HSE06, by the DFT code, at the same positions and without spin–orbit coupling, the layer's gap is 2.94 eV, indirect by 0.19 eV. The crystal's gap in HSE06 is 2.73 eV.", "In the DFT code's r²SCAN+rVV10, the layer's gap is 2.40 eV with spin–orbit coupling and 2.49 eV without."]}, "run_times": {"this_property": ["r²SCAN+rVV10 single point, 10 runs (12 atoms): from 11 s to 21 s (both of those: 60 k-points) on 4 vCPUs, summing to 2.5 min.", "r²SCAN+rVV10 single point (12 atoms, 60 k-points): 5 s on 16 vCPUs (AMD EPYC).", "r²SCAN+rVV10 relaxation in a fixed cell, 4 runs (12 atoms, 12 k-points, cell with vacuum): from 11 s to 23 s (both of those: 6 steps) on 16 vCPUs, summing to 67 s.", "r²SCAN+rVV10 single point with band energies, 8 runs (12 atoms, cell with vacuum): from 9 s (12 k-points, bands at 15 k-points) to 32 s (12 k-points, bands at 57 k-points) on 16 vCPUs, summing to 2.9 min.", "HSE06 single point with band energies (12 atoms, 6 k-points, bands at 3 k-points, cell with vacuum): 35 s on 32 vCPUs (Intel Xeon).", "HSE06 single point with band energies (12 atoms, 36 k-points, bands at 4 k-points): 20 s on 16 vCPUs (AMD EPYC).", "r²SCAN+rVV10+SOC single point with band energies (12 atoms, 8 k-points, bands at 16 k-points, cell with vacuum): 16 s on 16 vCPUs (AMD EPYC).", "Together these used 1.7 vCPU-hours."]}}